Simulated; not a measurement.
{"reaction": "NbCl4I → NbCl4 + I", "what": "Loss of I from tetrachloroiodoniobium as a radical, in the gas", "about": "Each species is calculated as one uncharged molecule in vacuum, in its lowest form found, whatever its form in a real solid, liquid or vapour. Molecules are chosen to fill series, and some have never been made.", "series": ["Loss of X from NbCl4X as a radical, in the gas", "Loss of I from NbIZ4 as a radical, in the gas"], "method": {"program": "The DFT code, in Gaussian basis sets, with all electrons and scalar relativity (X2C).", "structures": "Shapes, conformers and spins were searched with the learned potential OrbMol-v2. The lowest few of each spin were then relaxed in PBE0-D3(BJ), which also gave the harmonic vibrations. That used x2c-TZVPPall on C and H, and the energies' basis on other atoms.", "energies": "Single points on those structures, each with a search for lower electronic states, in x2c-TZVPPall (quadruple zeta from K on) with added diffuse functions, and with no counterpoise correction. Open shells are unrestricted, and so is a singlet where that lowers it. Each species has the spin that is lowest in ωB97M-V, which is the main method. ωB97M(2) is a double hybrid. Its second-order term can fail badly for a partly filled d shell, above all in the first row.", "CCSD(T)": "On restricted Hartree–Fock orbitals, in x2c-TZVPPall, plus MP2's change on going to x2c-QZVPPall with added diffuse functions. Hf to Hg instead have cc-pwCVTZ-PP and cc-pwCVQZ-PP, with core potentials. The valence is correlated, with any shells just under it, and the rest is frozen. It isn't extrapolated to a complete basis.", "thermal_terms": "An ideal gas at 1 bar, of rigid rotors with PBE0-D3(BJ)'s unscaled harmonic vibrations. The entropy of modes under about 100 cm⁻¹ is damped by Grimme's formula. Only one conformer counts, so entropies and free energies of floppy molecules are rough. All the methods share these terms, and the spin–orbit shift.", "charges_and_bond_orders": "Intrinsic charges and spin populations come from the DFT code's own form of intrinsic atomic orbitals, and bond orders are Wiberg–Mayer indices in similar orbitals.", "spin_orbit_coupling": "Its shift is that of self-consistent two-component PBE0, in a triple-zeta basis with spin–orbit core potentials on heavy atoms. A light degenerate radical has its first-order lowering instead, and a free F, Cl or Br atom has its hydride's shift plus that lowering (an atom's from the DFT code's built-in PBE atom)."}, "check_against_measurements": "This reaction counts as unchecked, as the check had too few cases like it. On 30 measured transition metals' bond enthalpies (nearly all to F, Cl or methyl, and none of them to Zr or Hf), ωB97M-V is off by a mean of 18 kJ/mol (4.8%), and passes the marks that were set beforehand.", "check_of_the_search": "Of 139 random reactions that were searched again, with 2.5 times the effort and other random starts, 0 of 263 species and 2 of 32 saddles came out over 4 kJ/mol lower. The largest fall in a barrier was 41 kJ/mol (13%). The reaction enthalpies moved by a mean of 0.1 kJ/mol (0.04%). That leaves out 1 whose repeat hadn't ended.", "doubts": ["Some of these results are doubtful; see the notes after them."], "products_less_reactants": {"enthalpy_at_298_K_kJ_per_mol": {"ωB97M-V": 111.6, "PBE0-D3(BJ)": 143.5, "r²SCAN-D4": 159.6, "ωB97M(2)": 147.2, "CCSD(T)": 143.5}, "agreement": "The 5 values agree on its sign. They span 48 kJ/mol, or 43% of ωB97M-V's.", "its_parts_kJ_per_mol": {"ωB97M-V electronic energy": 143.5, "spin–orbit shift": -30.5, "PBE0-D3(BJ) zero-point energy": -2.9, "heating to 298 K": 1.4}, "PBE0-D3(BJ)_entropy_at_298_K_J_per_mol_K": 138, "ωB97M-V_Gibbs_energy_at_1_bar_kJ_per_mol": {"298 K": 70, "500 K": 43, "700 K": 15}, "D3(BJ)_dispersion's_part_of_PBE0's_value_kJ_per_mol": 14.3}, "the_broken_bond_in_PBE0-D3(BJ)": {"ligand": "I", "distances_Å": {"Nb–I": 2.635}, "bond_order": 1.15, "relaxed_force_constant_N_per_m": 137, "ligand's_intrinsic_charge_e": -0.12, "ligand's_Bader_charge_e": -0.31, "electronic_energy_to_part_the_unrelaxed_fragments_kJ_per_mol": 281, "their_relaxation_afterwards_kJ_per_mol": {"the rest": -106, "the ligand": 0}}, "ceilings_on_the_rate": {"method": "A rough ceiling, as no path was searched: the equilibrium constant, times the rate at which the two products would rejoin if every collision of hard spheres 5 Å across did so, and at most kT/h. A barrier to rejoining, a change of spin or the need to line up makes the real rate lower, perhaps by powers of ten. It's the forward rate alone, in the high-pressure limit, so a small molecule at a reactor's pressure can be far slower, and a surface far faster. The rates aren't checked against measurements, and an error of 10 kJ/mol changes one 8-fold at 300 °C. The methods share their entropies, whose error can be tenfold too, and isn't in the spread.", "200 °C": {"log10_of_the_rate_per_s": {"ωB97M-V": 4.5, "PBE0-D3(BJ)": 1.0, "r²SCAN-D4": -0.8, "ωB97M(2)": 0.6, "CCSD(T)": 1.0}, "spread_across_methods_in_powers_of_ten": 5.3, "in_ωB97M-V": {"set_by": "the products' parting", "ΔH_kJ_per_mol": 111, "log10_of_the_prefactor_of_exp(−ΔH/RT)_per_s": 16.8}}, "300 °C": {"log10_of_the_rate_per_s": {"ωB97M-V": 6.6, "PBE0-D3(BJ)": 3.7, "r²SCAN-D4": 2.2, "ωB97M(2)": 3.4, "CCSD(T)": 3.7}, "spread_across_methods_in_powers_of_ten": 4.4, "in_ωB97M-V": {"set_by": "the products' parting", "ΔH_kJ_per_mol": 111, "log10_of_the_prefactor_of_exp(−ΔH/RT)_per_s": 16.7}}, "400 °C": {"log10_of_the_rate_per_s": {"ωB97M-V": 8.1, "PBE0-D3(BJ)": 5.6, "r²SCAN-D4": 4.4, "ωB97M(2)": 5.3, "CCSD(T)": 5.6}, "spread_across_methods_in_powers_of_ten": 3.7, "in_ωB97M-V": {"set_by": "the products' parting", "ΔH_kJ_per_mol": 110, "log10_of_the_prefactor_of_exp(−ΔH/RT)_per_s": 16.6}}}, "species": [{"species": "NbCl4I", "name": "tetrachloroiodoniobium", "formula": "Cl4INb", "spin": "singlet", "starts_relaxed": {"by the learned potential": 16, "by DFT, until clearly higher": 4}, "in_PBE0-D3(BJ)": {"bonds_to_the_centre": [{"ligand": "Cl", "count": 2, "distances_Å": {"Nb–Cl": 2.264}, "bond_order": 1.05, "relaxed_force_constant_N_per_m": 226, "ligand's_intrinsic_charge_e": -0.23}, {"ligand": "Cl", "count": 2, "distances_Å": {"Nb–Cl": 2.312}, "bond_order": 0.95, "relaxed_force_constant_N_per_m": 211, "ligand's_intrinsic_charge_e": -0.3}, {"ligand": "I", "count": 1, "distances_Å": {"Nb–I": 2.635}, "bond_order": 1.15, "relaxed_force_constant_N_per_m": 137, "ligand's_intrinsic_charge_e": -0.12}], "angles_degrees": {"Cl–Nb–Cl": [90, 122, 180], "Cl–Nb–I": [90, 119]}, "centre's_charge_e": {"intrinsic": 1.17, "Bader": 2.3}, "dipole_moment_D": 0.61, "highest_filled_level_eV": -8.1, "orbital_gap_eV": 3.81, "zero_point_energy_kJ_per_mol": 15.9, "entropy_at_298_K_J_per_mol_K": 421, "strongest_harmonic_infrared_bands_[cm⁻¹,km/mol]": [[229, 25], [339, 9], [400, 224], [409, 70], [433, 126]], "atoms_Å": "Nb 0.000 0.000 0.000; Cl -1.530 -1.222 -1.136; Cl 1.693 -1.302 -0.885; Cl 0.965 1.852 -0.874; Cl -1.697 1.300 0.879; I 0.680 -0.758 2.430"}}, {"species": "NbCl4", "name": "niobium tetrachloride", "formula": "Cl4Nb", "spin": "doublet", "⟨S²⟩_in_ωB97M-V": 0.753, "starts_relaxed": {"by the learned potential": 16, "by DFT, until clearly higher": 5}, "in_PBE0-D3(BJ)": {"bonds_to_the_centre": [{"ligand": "Cl", "count": 4, "distances_Å": {"Nb–Cl": 2.266}, "bond_order": 1.05, "relaxed_force_constant_N_per_m": 267, "ligand's_intrinsic_charge_e": -0.29}], "angles_degrees": {"Cl–Nb–Cl": [106, 118]}, "centre's_charge_e": {"intrinsic": 1.18, "Bader": 2.12}, "centre's_intrinsic_spin_population": 0.91, "dipole_moment_D": 0.0, "highest_filled_level_eV": -6.36, "orbital_gap_eV": 2.58, "zero_point_energy_kJ_per_mol": 13.0, "entropy_at_298_K_J_per_mol_K": 378, "strongest_harmonic_infrared_bands_[cm⁻¹,km/mol]": [[109, 4], [415, 103], [442, 233]], "atoms_Å": "Nb 0.000 0.000 0.000; Cl 0.593 -2.025 -0.827; Cl -2.192 0.345 0.462; Cl 0.523 1.496 -1.620; Cl 1.076 0.185 1.986"}}, {"species": "I", "name": "iodine atom", "formula": "I", "smiles": "[I]", "spin": "doublet", "⟨S²⟩_in_ωB97M-V": 0.753}], "notes_on_the_results": {"doubts": ["ωB97M-V's reaction energy is 32 kJ/mol below CCSD(T)'s 175 (both electronic), so the main value is unsure."]}, "run_times": ["search over shapes, conformers and spins, with the learned potential OrbMol-v2, 2 runs (5 to 6 atoms): 22 to 23 s each on 4 vCPUs (AMD EPYC).", "PBE0-D3(BJ) relaxations and vibrations, in the DFT code, 3 runs (1 to 6 atoms): 6 to 1,064 s each on 4 vCPUs (AMD EPYC).", "single points in four functionals, with PBE0's charges and bond orders, in the DFT code, 3 runs (1 to 6 atoms): 7 to 197 s each on 4 vCPUs (AMD EPYC).", "PBE0 single points without and with spin–orbit coupling, in the DFT code, 3 runs (1 to 6 atoms): 4 to 57 s each on 4 vCPUs (AMD EPYC).", "CCSD(T) in a triple-zeta basis, and MP2 in a quadruple-zeta one, in the DFT code (6 atoms): 104 s on 16 vCPUs (AMD EPYC).", "CCSD(T) in a triple-zeta basis, and MP2 in a quadruple-zeta one, in the DFT code (5 atoms): 465 s on 8 vCPUs (AMD EPYC).", "CCSD(T) in a triple-zeta basis, and MP2 in a quadruple-zeta one, in the DFT code (1 atoms): 5 s on 4 vCPUs (AMD EPYC).", "PBE0-D3(BJ) single points of the two unrelaxed fragments, in the DFT code (5 atoms): 18 s on 4 vCPUs (AMD EPYC)."]}